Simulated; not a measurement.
{"formula": "Ti13Rh8Al9", "space_group": "R3m", "property": "relaxed structure and formation energy", "method": {"name": "r²SCAN", "program": "dft", "known_error": "On alloys and other crystals with few anions or none in our tests, it missed measured formation enthalpies by 0.05 eV per atom and volumes by 1.5% on average. Its competing phases and elements may have used any of our builds. Put on one zero, their energies agreed within 0.13 meV per atom in nine of ten, but about one magnetic run in fifty ended in another state."}, "notes": ["A learned potential took the relaxation's first steps, and DFT finished it. No distortion of lower symmetry was looked for, except any that an order of spins or orbitals brings, so the crystal may be unstable against one.", "The hull is built from a list of measured and predicted phases of these elements, in the same method. Most of those were relaxed by a learned potential and then loosely by DFT, which in a few left the potential's cell as it was.", "In our tests the cohesive energies of 22 transition metals missed by 0.4 eV per atom on average, and a compound carries its elements' errors in proportion.", "The states at the Fermi level are averaged over about 0.1 eV.", "A label such as Ti1 counts that element's sites, in the structure's order.", "The formation energy is relative to ω-Ti (lower in r²SCAN than its usual form), fcc Rh and fcc Al.", "Our list of phases has no other structure of this formula, so none was compared.", "r²SCAN can give a metal moments that are too large, or that the real one lacks, and can choose the wrong order."], "caution": "Some of these results are doubtful; see the notes after them.", "values": {"formation_energy_eV_per_atom": -0.802, "energy_above_hull_meV_per_atom": 0, "cohesive_energy_eV_per_atom": 5.36, "band_gap_eV": 0.0, "states_at_fermi_level_per_eV_per_atom": 0.21, "unenhanced_sommerfeld_coefficient_mJ_per_K2_per_mol_of_atoms": 0.5, "density_g_per_cm3": 6.07, "volume_Å3_per_atom": 15.41, "magnetic_order": "ferrimagnetic", "kind_of_order_is_decided_in_this_method": false, "net_moment_μB_per_formula_unit": 0.41, "dimensions_of_bonding": 3, "is_polar": true, "nearest_neighbours_Å": {"Rh–Al": 2.49, "Ti–Rh": 2.53}, "neighbours": {"Ti1 and Ti4": "4 Rh at 2.59 to 2.67 Å, 6 Al at 2.77 to 2.98 Å and 3 Ti at 2.94 to 2.99 Å", "Ti2": "4 Rh (2 at 2.53, 1 at 2.56 and 1 at 3.31 Å), 5 Ti (2 at 2.80, 1 at 2.87 and 2 at 3.22 Å) and 4 Al (3 at 2.82 and 1 at 3.00 Å)", "Ti3": "5 Rh (1 at 2.55, 2 at 3.10 and 2 at 3.11 Å), 4 Al (1 at 2.78, 1 at 2.81 and 2 at 2.94 Å) and 4 Ti (2 at 2.80, 1 at 2.94 and 1 at 2.97 Å)", "Ti5": "5 Rh (1 at 2.56, 2 at 3.06 and 2 at 3.17 Å), 5 Al at 2.79 to 3.04 Å and 5 Ti (1 at 2.87, 2 at 2.99 and 2 at 3.47 Å)", "Rh1": "4 Al at 2.54 Å and 4 Ti (3 at 2.59 and 1 at 2.61 Å)", "Rh2": "9 Ti (3 at 2.55, 3 at 2.56 and 3 at 3.31 Å) and 1 Al at 3.22 Å", "Rh3": "4 Al (2 at 2.49, 1 at 2.72 and 1 at 2.73 Å) and 8 Ti (4 at 2.53 to 2.67 and 4 at 3.10 to 3.17 Å)", "Rh4": "5 Al at 2.49 to 2.71 Å and 7 Ti (3 at 2.56 to 2.66 and 4 at 3.06 to 3.11 Å) [distorted icosahedron]", "Al1": "4 Rh (1 at 2.54 and 3 at 2.72 Å) and 9 Ti (3 at 2.82, 3 at 2.96 and 3 at 3.04 Å)", "Al2": "3 Rh at 2.53 Å, 3 Al at 2.71 Å and 6 Ti (3 at 2.91 and 3 at 3.00 Å) [icosahedron]", "Al3": "3 Rh at 2.49 Å and 6 Ti (3 at 2.78 and 3 at 2.80 Å)", "Al4": "4 Rh (1 at 2.54, 2 at 2.71 and 1 at 2.73 Å), 1 Al at 2.71 Å and 8 Ti at 2.82 to 2.98 Å", "Al5": "3 Rh (2 at 2.49 and 1 at 2.50 Å), 6 Ti at 2.77 to 2.81 Å and 3 Al (2 at 3.22 and 1 at 3.28 Å)"}, "lowest_mixture_of_other_formulas": [{"formula": "Ti8Rh7Al15", "space_group": "Imm2", "share_of_atoms": 0.588, "formation_energy_eV_per_atom": -0.83, "structure_is_from": "the Materials Project"}, {"formula": "Ti2Rh", "space_group": "I4/mmm", "share_of_atoms": 0.388, "formation_energy_eV_per_atom": -0.667, "structure_is_from": "the Materials Project"}, {"formula": "Ti3Al", "space_group": "P6_3/mmc", "share_of_atoms": 0.024, "formation_energy_eV_per_atom": -0.296, "structure_is_from": "the Materials Project"}], "energy_above_that_mixture_meV_per_atom": -47}, "structure": {"cell": {"a": 8.664, "c": 21.33}, "sites": [["Ti", "3a", 0, 0, 0], ["Ti", "9b", 0.1239, 0.8761, 0.341], ["Ti", "9b", 0.1408, 0.8592, 0.6925], ["Ti", "9b", 0.1707, 0.8293, 0.8299], ["Ti", "9b", 0.1998, 0.8002, 0.2175], ["Rh", "3a", 0, 0, 0.1223], ["Rh", "3a", 0, 0, 0.6258], ["Rh", "9b", 0.1651, 0.8349, 0.9551], ["Rh", "9b", 0.1687, 0.8313, 0.4566], ["Al", "3a", 0, 0, 0.2414], ["Al", "3a", 0, 0, 0.4517], ["Al", "3a", 0, 0, 0.7768], ["Al", "9b", 0.1597, 0.8403, 0.0829], ["Al", "9b", 0.2096, 0.7904, 0.57]], "relaxed_in": "r²SCAN", "before_relaxation": {"source": "a guess, made by putting other elements into another crystal's structure, and relaxing or resizing it with learned potentials", "space_group": "R3m", "cell": {"a": 8.692, "c": 21.391}, "sites": [["Ti", "3a", 0, 0, 0], ["Ti", "9b", 0.1164, 0.8836, 0.3411], ["Ti", "9b", 0.1395, 0.8605, 0.6897], ["Ti", "9b", 0.1728, 0.8272, 0.8281], ["Ti", "9b", 0.2067, 0.7933, 0.2155], ["Rh", "3a", 0, 0, 0.1201], ["Rh", "3a", 0, 0, 0.6271], ["Rh", "9b", 0.1661, 0.8339, 0.9541], ["Rh", "9b", 0.1684, 0.8316, 0.4545], ["Al", "3a", 0, 0, 0.2386], ["Al", "3a", 0, 0, 0.4494], ["Al", "3a", 0, 0, 0.7772], ["Al", "9b", 0.1584, 0.8416, 0.0815], ["Al", "9b", 0.213, 0.787, 0.5678]]}}, "notes_on_the_results": {"notes": ["The magnetic order is undecided, since the lowest states are too close to rank with confidence.", "In its magnetic order, a distortion shifts atoms by up to 0.01 Å, which is averaged out in the structure that is given."]}, "run_times": {"relaxation_and_ground_state": ["The learned potential PET-MAD, first guess at the structure, which DFT may not use (30 atoms): 11 s on 4 vCPUs (AMD EPYC).", "r²SCAN single point (30 atoms, 3×3×3 k-mesh, spin-polarised): 5.4 min on 16 vCPUs (Intel Xeon).", "r²SCAN relaxation, 3 runs (spin-polarised): from 65 s (60 atoms, 49 k-points, 5 steps) to 3.4 min (30 atoms, 108 k-points, 4 steps) on 16 vCPUs, summing to 6.0 min.", "r²SCAN single point (30 atoms, 4×4×4 k-mesh, light settings): 51 s on 4 vCPUs (Intel Xeon).", "r²SCAN single point, 16 runs (spin-polarised): from 40 s (30 atoms, 4×4×4 k-mesh, light settings) to 3.5 min (30 atoms, 6×6×6 k-mesh) on 16 vCPUs, summing to 23 min.", "r²SCAN single point with band energies, 3 runs (30 atoms, 6×6×6 k-mesh, spin-polarised): from 91 s (bands at 15 k-points) to 6.4 min (bands at 150 k-points) on 16 vCPUs, summing to 14 min.", "Together these used 13 vCPU-hours."]}}